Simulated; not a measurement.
{"property": "core-level binding energies and their shifts (XPS)", "surface": "bare GaN(10-10)", "species": "SiH2I2 (diiodosilane), after a reaction on the surface. It is split into H2ISi (bonded to the surface's Ga and N) and I (bonded to the surface's Ga). Within the adsorbate 1 I–Si bond opened.", "structure_from": "r²SCAN+rVV10 in our DFT code relaxed it, after a search with a learned potential. That search was for the whole adsorbate and met this product on the way, so other products may lie lower, and the barrier to it wasn't calculated. In that functional it lies at -3.57 eV from the clean slab and the free adsorbate.", "series": ["Core levels of the products of the adsorption of the disubstituted silanes, SiH2X2, on bare GaN(10-10), changing the group X", "Core levels of the products of the adsorption of SiH2I2 on the bare nonpolar faces of hexagonal semiconductors, changing the compound"], "slab": "The slab was cut from the bulk crystal, with 4 bilayers and a bare, relaxed back. The lowest 2 are held. Here its cell has 48 Ga, 48 N, Si, 2 H and 2 I in all, on 0.99 nm², which makes 1.01 of the added species per nm².", "definition": "A binding energy is the energy that takes one electron out of that atom's core shell, with the other electrons relaxed and the nuclei held, as in the main line of an X-ray photoelectron spectrum (XPS). It counts from the clean face's vacuum level, with the substrate's own lines held where they are on the clean face, as spectra are aligned in practice. A measured spectrum counts from the sample's Fermi level, and so lies several eV lower, so it's the distances between the lines here, the substrate's included, that compare with one. A shift is this line less the other, so that a positive one is a higher binding energy. Its initial-state part is the change in the depth of the shell's Kohn–Sham level without a hole, and its final-state part is the rest, which is negative where the hole is better screened. Satellites, multiplets and vibrations are left out.", "method": "Plane-wave PAW DFT in VASP 6.6.1, in r²SCAN, HSE06 and PBEsol, all on that one structure, with a cutoff of 450 eV, real-space projectors, Gaussian smearing of 0.05 eV, the Γ point, and the Coulomb kernel cut off across the vacuum. The PAW files are Ga_d, N_GW, Si_GW, H and I. Each energy is the difference of two self-consistent total energies, with and without the hole (ΔSCF). The hole is spherical and has no spin, and the rest of the core is frozen. The runs have no spin. The electron leaves the slab. Our own classical correction turns the thin slab, with a hole in every cell, into a thick solid with one hole. It treats the hole as a charge in a layered dielectric (after Komsa and Pasquarello, Phys. Rev. Lett. 110, 095505, 2013), whose permittivity is the slab's own answer to a field in r²SCAN. With a hole the bands' fillings are held, with few or no empty bands, so VASP's warnings of too few bands and of their order are expected. The energy is minimised until a step gains under 3 meV, or for at most 16 steps (twice, if those still gain over 30), in PBEsol from the ground state's orbitals, and then in each other functional from the last one's. That aims at the state which grows out of the ground state, though where the hole pulls an empty level down, electrons can drift into it. Charges are Bader's, from critic2, and count the hole's own. They're only a rough guide to a shift, since a hole makes its atom's basin swell, and the border between two atoms of one element moves easily. So a species' gain of Bader electrons overstates what the hole draws from the slab, most of all where its atom is bonded to the surface. A bond here is a distance within about 0.4 Å of the sum of two covalent radii. For H that is 0.3 Å, so a line's fragment may be named without an H that bridges to the surface.", "scale": "The calculation gives only differences, so each functional is made to match one measured line of each element, which no shift depends on: Si 2p3/2 at 107.1 eV in SiH4 gas (our estimate from the 107.3 eV that Ozaki et al., 2016 give for Si 2p, which we take for the doublet's centre); I 3d5/2 at 627.56 eV in HI gas (as given by Beach, 1985); Ga 2p3/2 at 1116.4 eV from the Fermi level in gallium (as given by the X-Ray Data Booklet), with HSE06 made to match r²SCAN on GaMe3 gas instead; N 1s at 405.52 eV in NH3 gas (as given by Jana and Herbert, 2023). ", "known_errors": "Our lab check was on OH, water and small molecules on oxides, half of them on TiO₂. r²SCAN missed 14 measured shifts between two lines of one element in one sample by 0.30 eV on average, or 11% of their mean size (HSE06 by 0.31 eV and PBEsol by 0.29 eV), and by 1.1 at most, and had the right sign in 14 of the 14 of 0.2 eV or more. It missed 4 distances between lines of unlike elements by 0.34 eV on average, or 0.16% (HSE06 by 0.26 eV and PBEsol by 0.53 eV), and by 0.5 at most. That met our own marks. It had no case like this one, with such a species on this sort of substrate, so these values' errors may be larger. The scale of Ga is set in a metallic crystal, and carries over to other materials less well. On such scales r²SCAN's binding energies of gases were off from measurements by -0.1 to +0.1 eV for Sn, -1.2 to -0.3 eV for Ti, -1.1 to -0.3 eV for Cr, +0.3 to +0.4 eV for Fe and +0.2 to +0.9 eV for Co (at most 0.3%), and no other element was tested. A distance between such a line and another element's has that error too, and shifts between like compounds should be surer. On the molecules by which we chose the PAW files, r²SCAN's shifts differed on average from those of all-electron PySCF, whose whole core relaxes, by 0.18 eV for Si (7%; 6 molecules; 0.11 eV in the final-state part alone), 0.05 eV for I (1%; 3 molecules; 0.32 eV in the final-state part alone), 0.04 eV for Ga (2%; 4 molecules; 0.29 eV in the final-state part alone) and 0.04 eV for N (1%; 8 molecules; 0.02 eV in the final-state part alone). In tests on a few insulators and semiconductors, a line moved by 0.03 eV on average and 0.16 at most with the holes twice as far apart, at the same coverage (21 holes, in PBEsol); by 0.03 eV on average and 0.10 at most with a thicker slab (9 holes, in PBEsol); by 0.01 eV on average and 0.08 at most with a finer k-mesh (15 holes, in PBEsol); by 0.03 eV on average and 0.13 at most with a cutoff of 600 eV and exact projectors (9 holes, in r²SCAN). Between our thin slabs of one compound, the distance of the substrate's own lines from each other varies by up to about 0.4 eV (0.7 in SrTiO₃). No shift of a surface species from a free molecule was checked against measurements, and such a one also has the error of the face's vacuum level. The lines are for this coverage, and include the field of the species in the other cells. In three PBEsol tests outside metals, a quarter of the coverage moved a line by 0.14 to 0.37 eV, or 14 to 27% of the species' change to the vacuum level. A line also depends on its structure: bonds 0.02 Å shorter moved one molecule's Hf 4f by 0.22 eV.", "substrate": {"about": "Its own lines are of a hole on one atom near the clean slab's middle, which is only 5 Å under its outermost atoms, moved by their initial-state shifts to the mean of that element's atoms there.", "binding_energy_eV": {"Ga 2p3/2": {"r²SCAN": 1121.56, "HSE06": 1121.52, "PBEsol": 1121.49}, "N 1s": {"r²SCAN": 401.79, "HSE06": 401.79, "PBEsol": 402.08}}, "electronic_permittivity_in_the_slab's_middle_in_r²SCAN": 6.0, "change_of_the_vacuum_level_from_the_clean_face's_in_r²SCAN_eV": 0.0}, "lines": [{"line": "Si 2p3/2", "atom": "Si1", "which_is": "Si in H2ISi, bonded to 2 H and I, and to N of the surface", "atoms_like_it_with_itself": 1, "bond_lengths_ang": {"H": [1.47, 1.47], "I": [2.6], "surface N": [1.74]}, "height_over_the_clean_face's_outermost_heavy_atom_ang": 1.9, "binding_energy_eV": {"r²SCAN": 106.47, "HSE06": 106.52, "PBEsol": 106.42}, "shifts": [{"from": "free SiH2I2's Si bonded to 2 H and 2 I", "eV": {"r²SCAN": -1.55, "HSE06": -1.55, "PBEsol": -1.55}, "initial-state_part_in_r²SCAN_eV": -0.32, "final-state_part_in_r²SCAN_eV": -1.23}], "in_r²SCAN": {"bader_charge_without_and_with_the_hole_e": [2.56, 1.72], "species'_gain_of_bader_electrons_with_the_hole": 0.44, "correction_for_the_hole's_images_already_included_eV": 3.48}}, {"line": "I 3d5/2", "atom": "I2", "which_is": "I, bonded to Ga of the surface", "atoms_like_it_with_itself": 1, "bond_lengths_ang": {"surface Ga": [2.58]}, "height_over_the_clean_face's_outermost_heavy_atom_ang": 2.5, "binding_energy_eV": {"r²SCAN": 624.48, "HSE06": 624.44, "PBEsol": 624.58}, "shifts": [{"from": "free SiH2I2's I bonded to Si", "eV": {"r²SCAN": -2.16, "HSE06": -2.2, "PBEsol": -2.07}, "initial-state_part_in_r²SCAN_eV": -0.5, "final-state_part_in_r²SCAN_eV": -1.66}], "in_r²SCAN": {"bader_charge_without_and_with_the_hole_e": [-0.45, 0.16], "species'_gain_of_bader_electrons_with_the_hole": 0.32, "correction_for_the_hole's_images_already_included_eV": 3.49}}, {"line": "I 3d5/2", "atom": "I3", "which_is": "I in H2ISi, bonded to Si, and to Ga of the surface", "atoms_like_it_with_itself": 1, "bond_lengths_ang": {"Si": [2.6], "surface Ga": [2.71]}, "height_over_the_clean_face's_outermost_heavy_atom_ang": 2.5, "binding_energy_eV": {"r²SCAN": 625.53, "HSE06": 625.5, "PBEsol": 625.52}, "shifts": [{"from": "free SiH2I2's I bonded to Si", "eV": {"r²SCAN": -1.11, "HSE06": -1.14, "PBEsol": -1.13}, "initial-state_part_in_r²SCAN_eV": 0.55, "final-state_part_in_r²SCAN_eV": -1.66}], "in_r²SCAN": {"bader_charge_without_and_with_the_hole_e": [-0.48, 0.12], "species'_gain_of_bader_electrons_with_the_hole": 0.27, "correction_for_the_hole's_images_already_included_eV": 3.49}}, {"line": "Ga 2p3/2", "atom": "Ga4", "which_is": "surface Ga bonded to 3 N, and to I of the species", "atoms_like_it_with_itself": 1, "bond_lengths_ang": {"N": [1.81, 1.93, 1.93], "species I": [2.71]}, "height_over_the_clean_face's_outermost_heavy_atom_ang": -0.1, "binding_energy_eV": {"r²SCAN": 1121.84, "HSE06": 1121.82, "PBEsol": 1121.76}, "shifts": [{"from": "the substrate's own line", "eV": {"r²SCAN": 0.27, "HSE06": 0.3, "PBEsol": 0.27}, "initial-state_part_in_r²SCAN_eV": 0.34, "final-state_part_in_r²SCAN_eV": -0.07}], "in_r²SCAN": {"bader_charge_without_and_with_the_hole_e": [1.5, 1.76], "correction_for_the_hole's_images_already_included_eV": 3.23}}, {"line": "Ga 2p3/2", "atom": "Ga5", "which_is": "surface Ga bonded to 3 N, and to I of the species", "atoms_like_it_with_itself": 1, "bond_lengths_ang": {"N": [1.92, 1.92, 2.02], "species I": [2.58]}, "height_over_the_clean_face's_outermost_heavy_atom_ang": 0.0, "binding_energy_eV": {"r²SCAN": 1122.45, "HSE06": 1122.44, "PBEsol": 1122.34}, "shifts": [{"from": "the substrate's own line", "eV": {"r²SCAN": 0.89, "HSE06": 0.93, "PBEsol": 0.85}, "initial-state_part_in_r²SCAN_eV": 0.89, "final-state_part_in_r²SCAN_eV": 0.0}], "in_r²SCAN": {"bader_charge_without_and_with_the_hole_e": [1.49, 1.71], "correction_for_the_hole's_images_already_included_eV": 3.28}}, {"line": "N 1s", "atom": "N6", "which_is": "surface N bonded to 3 Ga, and to Si of the species", "atoms_like_it_with_itself": 1, "bond_lengths_ang": {"Ga": [2.0, 2.0, 2.02], "species Si": [1.74]}, "height_over_the_clean_face's_outermost_heavy_atom_ang": 0.1, "binding_energy_eV": {"r²SCAN": 402.61, "HSE06": 402.64, "PBEsol": 402.82}, "shifts": [{"from": "the substrate's own line", "eV": {"r²SCAN": 0.82, "HSE06": 0.85, "PBEsol": 0.74}, "initial-state_part_in_r²SCAN_eV": 0.58, "final-state_part_in_r²SCAN_eV": 0.24}], "in_r²SCAN": {"bader_charge_without_and_with_the_hole_e": [-1.88, -1.51], "correction_for_the_hole's_images_already_included_eV": 3.28}}], "agreement_of_the_functionals": {"shifts_whose_sign_they_agree_on": 6, "shifts_whose_sign_they_disagree_on": 0, "their_mean_span": "0.07 eV, or 6% of the shifts' mean size"}, "clean_face's_top_atoms'_binding_energies_in_r²SCAN_eV": ["N bonded to 3 Ga, 0.0 Å deep: 400.98", "Ga bonded to 3 N, 0.3 Å deep: 1122.21", "Ga bonded to 4 N, 0.8 Å deep: 1121.22", "N bonded to 4 Ga, 0.9 Å deep: 402.21"], "structure": {"about": "In Å, with z along the outward normal. The atoms with lines are numbered, and the rest of the species and the slab's nearest atoms follow.", "cell_ang": [[10.845, 0.0, 0.0], [-4.937, 9.095, 0.0], [0.0, 0.0, 22.0]], "atoms": ["Si1 0.00 0.00 0.00", "I2 1.52 -2.81 0.60", "I3 -1.20 2.22 0.63", "Ga4 -1.49 2.73 -2.01", "Ga5 1.10 -2.02 -1.83", "N6 0.13 -0.25 -1.72", "H -0.96 -0.89 0.66", "H 1.27 0.32 0.66", "N -2.35 4.32 -2.00", "N -0.03 -3.26 -2.76", "N 2.75 -1.75 -2.76", "N -2.48 1.25 -2.75", "N 0.29 2.76 -2.75", "Ga -1.60 -0.46 -2.70", "Ga 1.26 1.09 -2.70", "Ga -4.05 4.10 -2.70", "Ga -1.24 5.63 -2.70", "Ga -2.81 1.87 -4.63", "Ga -0.03 3.37 -4.63", "N 2.91 1.27 -1.84", "N -2.65 -1.76 -1.84", "Ga 1.29 4.24 -2.11", "Ga -4.26 1.22 -2.11", "Ga 3.78 -0.31 -2.10", "Ga -1.80 -3.34 -2.10", "Ga -0.33 -2.69 -4.62", "Ga 2.43 -1.19 -4.62", "N -1.25 -0.98 -4.57", "N 1.50 0.51 -4.57", "N -3.76 3.55 -4.62", "N -0.94 5.08 -4.62", "N -1.11 2.04 -5.51"]}, "run_times": ["the ground state of a slab in VASP, in PBEsol and then r²SCAN and then HSE06, with its answer to a field (101 atoms): 1,180 s on 16 vCPUs (Intel Xeon).", "a core hole of a slab in VASP, in PBEsol and then r²SCAN and then HSE06, 6 runs (101 atoms): 690 to 1,730 s each on 16 vCPUs (AMD EPYC, Intel Xeon)."]}